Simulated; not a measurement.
{"step": "SiOH* → OH* + Si*", "face": "Mo(321)", "about": "Part of a network of reactions for the thermal atomic layer deposition of Mo on itself. The slab was cut from the crystal at rev-vdW-DF2's lattice (a = 3.149 Å), and is 8.2 Å thick, with its lowest 45% of atoms held. It has narrow (110) terraces, between close-packed steps. In rev-vdW-DF2's tests of this slab with Cl, CO and an adatom, a finer k-mesh than the energies' moved an energy of adsorption by up to 0.02 eV (0.9%), a wider cell (where the site was the same) by 0.010 eV (0.5%), and more held layers by 0.007 eV (0.4%), where the percentages are of those energies' mean size.", "method": "Plane-wave PAW DFT in our DFT code. rev-vdW-DF2 made the structures and vibrations, from starts that learned potentials proposed, and r²SCAN+rVV10, optB88-vdW and RPBE are single points on those structures. optB88-vdW is close kin to rev-vdW-DF2, so their agreement shows little, and RPBE has no dispersion, so it binds large fragments too weakly. A star marks what is adsorbed. Each fragment is alone in its cell on a clean face, where a film that grows is crowded and rough. Energies are electronic, with no zero-point energy unless they say so. The slab is Mo66, with its lowest 30 atoms held, in a cell of 1.11 nm² by 25 Å, with a dipole correction. Its k-mesh is 2×2 shifted for structures and 3×3 for energies, which are extrapolated from a Gaussian smearing of 0.2 eV. Each energy had a search for lower electronic states. rev-vdW-DF2's also tested for a magnet, and the other methods have spin only where it found one. Wavenumbers are with the slab held still, so by the reduced mass the stretch of a bond to one of its atoms is too low, by up to about half where that atom is much the lighter. Reactants and products are each at their lowest found, and apart, from runs that aren't among those timed here. Atoms count as bonded within 1.22 times the sum of their covalent radii plus 0.1 Å, and hollows of different stacking aren't told apart.", "search": "The learned potential PET-MAD began 18 scans and 40 guesses with the bonds half made, and refined the lowest, which it also tried at 24 other places. Another learned potential climbed from 32 copies of the lowest tops. DFT tried 2 of the lowest paths, and a lower one may exist. Moves between sites and conformers are taken to be faster than the step. One calculator jumped between all these structures, which is the likely cause of any warning on its trajectory's energy.", "known_errors": ["Against 15 barriers of small molecules on Ru, Rh, Ir and NiAl, derived from measurements (three are those of functionals that match molecular beams, one of them RPBE), the mean absolute error was 0.41 eV (46% of the mean size) in rev-vdW-DF2, 0.50 (55%) in r²SCAN+rVV10, 0.35 (39%) in optB88-vdW and 0.16 (18%) in RPBE. On average rev-vdW-DF2 put the 7 from the gas 0.56 eV (77%) too low, the 5 splittings on the surface 0.29 eV (31%) too low and the 3 recombinations 0.28 eV (22%) too high. In rev-vdW-DF2, 29 differences between them of over 0.2 eV (0.87 on average) were 58% off, and 86% had the right sign. So rev-vdW-DF2 missed our pass mark (0.2 eV and 25%, with differences under 50% off and 85% right in sign). RPBE met it. Trends between faces are barely tested. No measured case had a halogen, a precursor or a large ligand, or was on Mo or a silicide.", "A random 162 steps were searched again on PET-MAD alone, about three times as hard and from another seed. In rev-vdW-DF2 its top was over 0.1 eV lower (about 14% of a typical barrier) in 24, and that much higher in 11. Only 10 of the lower ones were converged saddles that lead to the products, and those were at most 0.5 eV lower.", "As a test of the program alone, VASP made r²SCAN+rVV10 single points on the same structures for 1099 steps of smaller fragments without spin. Its barriers differed from our DFT code's by a mean 0.004 eV (0.6% of their mean size), and by at most 0.03."], "outcome": "The top is a saddle that was converged on DFT's forces, with a negative curvature along its mode. DFT relaxations from its two sides gave the structures before and after it. Those could stop at 0.05 eV/Å, so either may be a shelf and no true minimum.", "top_above_the_reactants_eV": {"rev-vdW-DF2": 0.11, "r²SCAN+rVV10": 0.17, "optB88-vdW": 0.11, "RPBE": 0.2, "range": "0.09 eV, 61% of their mean size (0.06 eV without RPBE)"}, "reaction_energy_eV": {"rev-vdW-DF2": -0.97, "r²SCAN+rVV10": -1.04, "optB88-vdW": -0.99, "RPBE": -0.99, "range": "0.07 eV, 7% of their mean size (0.07 eV without RPBE)", "signs": "agree"}, "rates": {"about": "By transition-state theory, at kT/h over the highest in free energy of the top and the two sides, with no tunnelling, diffusion or count of equivalent paths. Where two fragments meet, a constant is per site, and is to be multiplied by both coverages. The adsorbate's atoms vibrate harmonically on a rigid slab, with imaginary modes and those under 50 cm⁻¹ raised to that, which understates the entropy of what is loosely bound.", "°C": [200, 300, 400], "forward": {"rev-vdW-DF2_zero_point_change_to_the_top_eV": -0.03, "rev-vdW-DF2_prefactor_over_the_top_at_300_°C_per_s": "3.9e+12", "log10_rate_constant_per_s": {"rev-vdW-DF2": [11.7, 11.9, 12.0], "r²SCAN+rVV10": [11.1, 11.4, 11.6], "optB88-vdW": [11.7, 11.9, 12.0], "RPBE": [10.8, 11.1, 11.4], "range": [0.9, 0.8, 0.6], "range_without_RPBE": [0.6, 0.5, 0.4]}}, "backward": {"rev-vdW-DF2_zero_point_change_to_the_top_eV": -0.02, "rev-vdW-DF2_prefactor_over_the_top_at_300_°C_per_s": "4.5e+12", "log10_rate_constant_per_s": {"rev-vdW-DF2": [1.3, 3.3, 4.7], "r²SCAN+rVV10": [0.0, 2.2, 3.8], "optB88-vdW": [1.2, 3.2, 4.6], "RPBE": [0.2, 2.4, 3.9], "range": [1.3, 1.1, 0.9], "range_without_RPBE": [1.3, 1.1, 0.9]}}}, "in_rev-vdW-DF2": {"apart": {"SiOH*": "O to 1 Mo; Si to 5 Mo", "OH*": "O to 2 Mo", "Si*": "Si to 6 Mo"}, "along_the_path": {"before": {"eV_against_the_top_on_the_structures_mesh": -0.12, "parting_O1–Si3_Å": 1.76, "bonded": "O to 1 Mo; Si to 5 Mo"}, "top": {"eV_against_the_top_on_the_structures_mesh": 0.0, "parting_O1–Si3_Å": 2.09, "bonded": "O to 2 Mo; Si to 5 Mo"}, "after": {"eV_against_the_top_on_the_structures_mesh": -0.54, "parting_O1–Si3_Å": 3.15, "bonded": "O to 2 Mo; Si to 5 Mo"}}, "at_the_top": {"bonds_to_the_slab_Å": {"O1–Mo(s)": [2.23, 2.25], "Si3–Mo(s)": [2.46, 2.48, 2.8, 2.81, 2.86]}, "own_bonds_Å": {"O1–H2": 0.98, "O1–Si3": 2.09}, "bader_charge_e": -0.69, "bader_charges_e": {"O1": -1.28, "H2": 0.57, "Si3": 0.03}, "work_function_eV": {"clean": 4.45, "with_it": 4.07}, "d_band_centre_of_the_bonded_atoms_when_clean_eV": -0.2, "largest_move_of_a_slab_atom_Å": 0.13, "wavenumbers_cm-1": "153i 145 197 241 289 384 554 639 3567", "structure_Å": "O1 0.00 0.00 1.62; H2 -0.06 -0.17 2.58; Si3 1.53 1.03 0.63; Mo(s) 0.46 -1.51 0.05; Mo(s) -1.58 0.44 0.09; Mo(s) 2.46 -0.69 -1.38; Mo(s) 0.40 1.20 -1.55; Mo(s) 1.39 3.57 -0.67; Mo(s) 3.47 1.75 -0.72"}}, "run_times": ["a search for a fragment's poses with the learned potential PET-MAD (69 atoms): 106 s on 16 vCPUs (AMD EPYC).", "a search for a step's saddles with the learned potential PET-MAD (69 atoms): 369 s on 16 vCPUs (Intel Xeon).", "rev-vdW-DF2 search for a saddle and its ends in our DFT code, with the learned potential PET-MAD choosing the steps (69 atoms): 1,125 s on 16 vCPUs (Intel Xeon).", "rev-vdW-DF2 relaxation of a slab in our DFT code (66 atoms): 29 s on 16 vCPUs (AMD EPYC).", "rev-vdW-DF2 single point on a slab in our DFT code, with a search for lower electronic states, 3 runs (66 to 69 atoms): 16 to 654 s each on 16 vCPUs (AMD EPYC, Intel Xeon).", "r²SCAN+rVV10 single point on a slab in our DFT code, with a search for lower electronic states, 2 runs (66 to 69 atoms): 117 to 139 s each on 16 vCPUs (AMD EPYC).", "optB88-vdW single point on a slab in our DFT code, with a search for lower electronic states, 2 runs (66 to 69 atoms): 36 to 64 s each on 16 vCPUs (AMD EPYC, Intel Xeon).", "RPBE single point on a slab in our DFT code, with a search for lower electronic states, 2 runs (66 to 69 atoms): 34 to 58 s each on 16 vCPUs (AMD EPYC).", "searches for saddles and their ends with a learned potential, and not DFT (69 atoms): 18 s on one shared H100.", "rev-vdW-DF2 force constants of an adsorbate by finite differences in our DFT code (69 atoms): 433 s on 16 vCPUs (AMD EPYC)."]}